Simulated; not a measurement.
{"material": "amorphous SiO₂/largely crystalline HfO₂ with an oxide layer of W, at 10.9×10¹⁴ cations/cm²", "family": "thinner and thicker dipole layers between amorphous silica and largely crystalline hafnia", "design": {"dopant": "W", "codopant": null, "share": 50, "cations": 12}, "added_cations_1e14_per_cm2": {"W": 10.88}, "method": "Learned potentials made this structure. NEP89 quenched the two films, and PET-MAD relaxed them, and then, with every mass set to 25 u, melted the middle of the stack at 5000 K, held it at 3200 K for 4.5 ps, cooled it to 1400 K in 9 ps and then to 100 K, and relaxed it. r²SCAN at 500 eV (PAW, Γ point, dipole correction) then relaxed it for up to 12 steps, towards 0.12 eV/Å. Atoms tagged 0 stayed where the potentials put them, and those tagged 2 moved as one body. The undoped stacks' and crystalline oxides' values were calculated beforehand in the DFT code, with the same PAW files. A threshold shift is the vacuum step of a blank, which is the same stack with a layer of HfO₂, less this stack's. Each film's order is measured by the strongest Bragg peak of its outermost 12 cations, which is 1 in a perfect crystal. With only that many atoms, even a glass has a sizeable peak by chance. They are mostly atoms that are held during the melt, so either film can be less ordered nearer the layer. A cell counts only if a chain of bonds to oxygen joins the silica to the hafnia. By our own rule, a bond is within 1.25 times the sum of two covalent radii, or 3.1 Å for Ag, Cd, Hg, Tl, Pb, Bi and Po. This test wasn't applied to the blank's cells, or to those of the check against measurements. The blank's layer has as many cations as this one. What HSE06 adds to the blank is taken from a blank with eight.", "check_against_measurements": "At this dose the method failed its check. With La, Al and Y, mean shifts from the blank were 0.37 V off, where predicting no shift gives 0.29, though the three came out in the measured order. From the stack with no layer, which wasn't the check's zero, they were 0.20 V off. The measured values were interpolated or scaled from other doses, and the other elements and quantities are unchecked at this one. No measured shift was compared for W.", "limits": "There is no silicon channel, gate metal or fixed charge, and the layer was put at the interface by hand. The potentials have no explicit long-range electrostatics. PET-MAD's energies favour large dipoles more than r²SCAN's do, so it probably exaggerates differences between layers. The slab's free faces can set its gap. The melt's height is fixed by an assumed volume for each oxide, which the added thickness mostly repeats.", "zero_of_the_shifts": "The blank only adds HfO₂ to HfO₂, which should shift nothing, yet its vacuum step lies 0.41 ± 0.05 V from that of the stack with no layer, for an unknown cause. So the zero of these shifts is unsure by about that much, and those from the blank were mostly more negative than the measured ones. This layer's mean shift is negative from the blank and positive from the stack with no layer, so the calculation doesn't show which way it moves a threshold.", "threshold_shift_of_all_cells_V": {"mean": -0.392, "standard_error": 0.086, "cells": 108, "mean_from_the_stack_with_no_layer": 0.01}, "r2SCAN": {"vacuum_step_hafnia_less_silica_eV": -0.622, "slab_gap_eV": 1.531, "highest_filled_state_shares": {"Si": 0.0, "O": 0.94, "Hf": 0.06, "W": 0.0}, "lowest_empty_state_shares": {"Si": 0.01, "O": 0.38, "Hf": 0.0, "W": 0.6}, "threshold_shift_V": -0.02, "largest_force_left_eV_per_angstrom": 0.11, "dopants": {"W": {"effective_coordination_number": 4.51, "oxygen_bond_angstrom": 1.834, "share_of_its_oxygens_on_Si": 0.13, "share_of_its_oxygens_on_Hf": 0.43}}, "strongest_Bragg_peak_of_the_outermost": {"Hf": 0.95, "Si": 0.67}, "fewest_bonds_to_cut_to_part_the_films": 7, "Si_O_Si_bridges": 45, "oxygens_on_one_Si": 6, "O_O_bonds": 0}, "structure_from_the_learned_potentials": {"cell_angstrom": [10.5, 10.5, 33.0], "elements": "Si Si O O Si O Si O Si Si O O O O O O Si O O Si O O Si O O O O O Si O O O O Si O O Si Si O O Si O Si Si O O Si Si O O O O O O Si O O O O O O O Si O O Si O Si Si O O Si O O O O O O Hf O Hf O O O Hf O O O O O O O Hf O O Hf O O O Hf O Hf Hf Hf Hf O Hf O Hf Hf O Hf O O O O O Hf O O Hf Hf O O Hf Hf O O O O O O O O O Hf Hf O O O Hf O Hf Hf O W O O W W O O O O O O O W O O W W O O O O O O O O O O O W O O O O W O W O O O O O W W O O W O", "tags": "010100001110000111011110010011111110011000011100010101100011100111101110222111122111211111221222111121221221211221212112212121111211122211211112111111111111111111111111111111111111111111111111", "positions_angstrom": [[4.026, 0.804, 6.071], [8.772, 4.542, 10.263], [7.85, 9.579, 5.225], [8.062, 5.935, 9.847], [6.425, 9.243, 5.982], [7.815, 1.216, 8.438], [9.622, 6.257, 5.9], [5.628, 2.714, 8.718], [4.704, 7.753, 10.6], [2.564, 2.71, 10.657], [1.469, 5.579, 11.846], [0.784, 2.546, 5.38], [5.471, 4.987, 5.431], [0.204, 5.222, 5.199], [9.85, 6.064, 7.518], [5.996, 7.577, 9.646], [6.897, 2.1, 9.49], [1.652, 10.044, 9.503], [6.724, 6.075, 7.492], [6.654, 6.207, 9.099], [10.049, 4.332, 9.325], [3.595, 3.85, 10.195], [0.503, 4.312, 12.022], [9.876, 7.841, 5.553], [8.093, 5.905, 5.39], [3.889, 9.045, 10.083], [2.8, 4.302, 5.319], [1.184, 4.244, 7.392], [6.072, 8.884, 12.989], [8.114, 0.73, 12.155], [1.491, 6.16, 9.229], [2.419, 1.899, 9.283], [3.129, 2.029, 12.029], [4.69, 3.997, 9.016], [5.687, 5.066, 9.643], [3.598, 0.368, 7.604], [8.024, 10.09, 8.348], [2.067, 6.524, 10.702], [5.023, 7.987, 12.158], [4.524, 2.376, 5.915], [1.084, 0.961, 5.683], [5.212, 10.276, 5.598], [9.383, 9.387, 5.794], [8.464, 9.743, 11.493], [6.902, 6.237, 13.401], [0.799, 1.121, 12.983], [1.238, 4.073, 5.78], [2.177, 0.593, 8.393], [4.113, 4.438, 7.572], [8.628, 9.894, 14.764], [6.049, 7.687, 5.584], [3.674, 6.502, 10.576], [2.629, 0.649, 5.202], [8.328, 9.626, 9.882], [6.543, 1.2, 12.321], [6.734, 9.429, 7.584], [9.28, 9.691, 7.4], [1.032, 0.646, 7.271], [7.824, 3.26, 10.122], [4.52, 2.424, 15.705], [1.594, 8.007, 11.059], [10.432, 10.447, 5.101], [4.257, 4.004, 6.014], [5.704, 10.467, 12.974], [3.685, 6.747, 14.413], [2.424, 9.338, 10.731], [9.917, 9.492, 12.145], [0.467, 5.274, 8.412], [2.39, 0.906, 12.957], [7.459, 8.695, 12.186], [2.679, 10.042, 12.156], [6.55, 6.152, 5.897], [5.462, 9.663, 27.087], [7.928, 8.244, 25.744], [2.912, 9.787, 27.2], [9.334, 8.871, 22.607], [9.072, 2.476, 23.374], [0.066, 0.928, 25.082], [9.804, 0.468, 20.125], [10.435, 9.815, 27.243], [9.764, 1.24, 26.89], [2.76, 2.885, 17.998], [0.189, 8.064, 25.152], [0.406, 2.075, 19.44], [9.53, 4.578, 26.757], [0.759, 4.142, 22.039], [0.365, 0.797, 21.817], [2.82, 2.924, 23.482], [8.214, 0.426, 21.284], [0.14, 4.488, 25.001], [3.023, 6.444, 27.128], [7.952, 4.392, 25.573], [2.547, 0.31, 22.078], [0.527, 2.903, 27.037], [8.396, 6.27, 27.218], [6.683, 9.848, 25.517], [5.77, 2.434, 19.335], [8.881, 1.333, 18.493], [5.437, 3.729, 25.186], [6.494, 3.83, 21.06], [5.491, 1.188, 25.281], [4.957, 7.449, 23.327], [4.167, 8.127, 26.638], [1.856, 2.899, 25.511], [6.296, 0.053, 22.002], [2.679, 8.154, 25.224], [1.568, 9.85, 25.594], [6.865, 6.721, 23.746], [4.218, 0.94, 26.891], [9.377, 0.573, 23.226], [8.394, 3.211, 20.15], [9.589, 7.919, 26.795], [0.336, 6.33, 27.099], [1.77, 6.293, 23.483], [2.757, 4.692, 25.283], [7.429, 10.462, 23.687], [5.744, 1.631, 27.899], [2.685, 4.764, 22.413], [7.861, 6.304, 15.906], [8.614, 2.85, 27.599], [6.893, 6.219, 25.7], [9.632, 4.347, 23.07], [8.002, 0.76, 26.169], [2.73, 4.636, 20.325], [4.286, 4.828, 26.792], [4.887, 2.61, 23.62], [6.379, 8.491, 22.034], [9.626, 6.422, 23.191], [9.426, 2.871, 16.81], [3.443, 2.904, 26.961], [8.884, 9.311, 17.358], [4.698, 6.261, 24.903], [3.689, 8.929, 22.285], [5.515, 6.656, 27.074], [2.697, 1.036, 25.369], [1.65, 6.354, 25.53], [8.618, 0.633, 16.475], [5.116, 8.842, 24.763], [5.975, 4.183, 27.579], [4.435, 0.776, 22.688], [8.064, 7.262, 22.151], [1.418, 9.734, 23.488], [0.54, 7.883, 22.965], [6.804, 2.697, 26.659], [8.628, 7.262, 20.266], [5.408, 0.846, 18.64], [5.954, 8.304, 14.508], [7.164, 1.694, 15.569], [10.342, 3.52, 15.202], [1.988, 3.199, 19.558], [3.93, 0.709, 17.576], [5.374, 4.681, 14.466], [5.335, 6.337, 16.633], [6.165, 1.352, 10.744], [3.701, 7.595, 19.25], [4.789, 4.148, 22.203], [2.672, 1.966, 20.676], [10.163, 10.3, 13.855], [3.807, 6.544, 21.839], [0.41, 4.319, 18.973], [6.803, 5.609, 17.754], [8.412, 5.829, 14.287], [8.588, 3.927, 14.38], [7.844, 4.977, 21.987], [5.406, 10.293, 20.077], [1.279, 7.403, 21.098], [1.41, 0.543, 16.881], [6.546, 4.021, 16.616], [9.953, 1.403, 15.043], [6.248, 2.488, 13.252], [10.237, 9.178, 19.574], [1.081, 3.196, 11.025], [8.443, 4.819, 18.151], [9.416, 3.278, 18.682], [6.068, 5.084, 19.288], [9.419, 4.633, 11.76], [0.832, 9.353, 14.616], [2.406, 9.765, 20.41], [2.971, 7.984, 20.747], [6.688, 0.284, 17.607], [2.651, 1.549, 16.298], [7.337, 7.276, 18.179], [0.603, 3.764, 13.525], [10.433, 5.127, 15.779], [2.875, 0.893, 14.548], [10.296, 6.915, 17.929], [9.179, 7.986, 18.599], [6.044, 3.026, 15.106], [1.608, 2.962, 15.782], [6.438, 2.218, 22.242], [5.306, 6.536, 14.814], [9.662, 6.828, 13.694]]}, "structure_after_r2SCAN": {"cell_angstrom": [10.5, 10.5, 33.0], "elements": "Si Si O O Si O Si O Si Si O O O O O O Si O O Si O O Si O O O O O Si O O O O Si O O Si Si O O Si O Si Si O O Si Si O O O O O O Si O O O O O O O Si O O Si O Si Si O O Si O O O O O O Hf O Hf O O O Hf O O O O O O O Hf O O Hf O O O Hf O Hf Hf Hf Hf O Hf O Hf Hf O Hf O O O O O Hf O O Hf Hf O O Hf Hf O O O O O O O O O Hf Hf O O O Hf O Hf Hf O W O O W W O O O O O O O W O O W W O O O O O O O O O O O W O O O O W O W O O O O O W W O O W O", "tags": "010100001110000111011110010011111110011000011100010101100011100111101110222111122111211111221222111121221221211221212112212121111211122211211112111111111111111111111111111111111111111111111111", "positions_angstrom": [[4.026, 0.804, 6.071], [8.792, 4.502, 10.279], [7.85, 9.579, 5.225], [8.089, 5.891, 9.857], [6.425, 9.243, 5.982], [7.815, 1.216, 8.438], [9.622, 6.257, 5.9], [5.628, 2.714, 8.718], [4.751, 7.713, 10.57], [2.589, 2.693, 10.657], [1.485, 5.557, 11.807], [0.784, 2.546, 5.38], [5.471, 4.987, 5.431], [0.204, 5.222, 5.199], [9.85, 6.064, 7.518], [6.057, 7.552, 9.64], [6.896, 2.085, 9.486], [1.689, 10.022, 9.493], [6.724, 6.075, 7.492], [6.687, 6.176, 9.097], [10.088, 4.33, 9.362], [3.59, 3.852, 10.179], [0.548, 4.283, 12.032], [9.876, 7.841, 5.553], [8.093, 5.905, 5.39], [3.944, 8.982, 9.992], [2.8, 4.302, 5.319], [1.184, 4.244, 7.392], [6.179, 8.777, 12.966], [8.214, 0.641, 12.117], [1.504, 6.168, 9.208], [2.413, 1.896, 9.281], [3.21, 2.017, 12.005], [4.693, 3.998, 9.013], [5.71, 5.047, 9.644], [3.598, 0.368, 7.604], [8.024, 10.09, 8.348], [2.105, 6.505, 10.678], [5.084, 7.955, 12.121], [4.524, 2.376, 5.915], [1.084, 0.961, 5.683], [5.212, 10.276, 5.598], [9.383, 9.387, 5.794], [8.554, 9.661, 11.458], [7.015, 6.096, 13.18], [0.949, 1.0, 12.94], [1.238, 4.073, 5.78], [2.177, 0.593, 8.393], [4.113, 4.438, 7.572], [8.881, 9.677, 14.759], [6.049, 7.687, 5.584], [3.711, 6.469, 10.554], [2.629, 0.649, 5.202], [8.367, 9.585, 9.854], [6.643, 1.095, 12.283], [6.734, 9.429, 7.584], [9.28, 9.691, 7.4], [1.032, 0.646, 7.271], [7.842, 3.225, 10.139], [4.77, 2.189, 15.662], [1.668, 7.993, 11.053], [10.432, 10.447, 5.101], [4.257, 4.004, 6.014], [5.832, 10.366, 12.972], [3.939, 6.51, 14.413], [2.507, 9.304, 10.678], [10.02, 9.389, 12.073], [0.467, 5.274, 8.412], [2.545, 0.834, 12.914], [7.563, 8.602, 12.15], [2.865, 10.006, 12.078], [6.55, 6.152, 5.897], [5.785, 9.464, 27.041], [8.25, 8.044, 25.698], [3.235, 9.587, 27.154], [9.651, 8.678, 22.502], [9.357, 2.306, 23.338], [0.383, 0.744, 25.03], [10.151, 0.24, 20.135], [10.758, 9.615, 27.197], [10.086, 1.041, 26.844], [3.022, 2.692, 17.911], [0.508, 7.862, 25.104], [0.693, 1.872, 19.436], [9.854, 4.378, 26.711], [1.059, 3.945, 22.012], [0.69, 0.609, 21.826], [3.14, 2.729, 23.436], [8.532, 0.272, 21.242], [0.462, 4.29, 24.951], [3.346, 6.245, 27.082], [8.275, 4.193, 25.527], [2.877, 0.104, 22.05], [0.85, 2.704, 26.991], [8.719, 6.07, 27.172], [7.006, 9.649, 25.471], [5.947, 2.275, 19.344], [9.195, 1.11, 18.509], [5.764, 3.547, 25.138], [6.769, 3.67, 21.043], [5.814, 0.988, 25.235], [5.262, 7.267, 23.288], [4.49, 7.927, 26.592], [2.18, 2.7, 25.465], [6.629, -0.132, 21.947], [3.002, 7.954, 25.178], [1.891, 9.65, 25.548], [7.167, 6.522, 23.698], [4.542, 0.741, 26.845], [9.685, 0.416, 23.212], [8.661, 3.063, 20.094], [9.912, 7.72, 26.749], [0.659, 6.13, 27.053], [2.07, 6.098, 23.436], [3.08, 4.492, 25.237], [7.747, 10.275, 23.638], [6.067, 1.431, 27.853], [2.982, 4.583, 22.37], [7.939, 6.035, 15.682], [8.937, 2.65, 27.553], [7.216, 6.019, 25.654], [9.939, 4.175, 23.043], [8.325, 0.56, 26.123], [3.029, 4.416, 20.283], [4.609, 4.628, 26.746], [5.205, 2.417, 23.581], [6.699, 8.312, 21.995], [9.916, 6.244, 23.171], [9.567, 2.604, 16.77], [3.766, 2.705, 26.915], [9.138, 9.148, 17.362], [4.99, 6.081, 24.856], [4.01, 8.736, 22.233], [5.838, 6.457, 27.028], [3.02, 0.836, 25.323], [1.973, 6.154, 25.484], [8.845, 0.445, 16.464], [5.442, 8.654, 24.719], [6.298, 3.983, 27.533], [4.768, 0.59, 22.63], [8.364, 7.074, 22.104], [1.749, 9.52, 23.451], [0.84, 7.696, 22.926], [7.127, 2.498, 26.613], [8.882, 7.055, 20.19], [5.639, 0.693, 18.623], [6.141, 8.14, 14.462], [7.397, 1.431, 15.422], [10.547, 3.298, 15.208], [2.279, 2.996, 19.501], [4.169, 0.493, 17.548], [5.69, 4.503, 14.469], [5.563, 6.117, 16.627], [6.214, 1.269, 10.721], [3.961, 7.383, 19.2], [5.092, 3.982, 22.184], [2.974, 1.746, 20.594], [10.365, 10.124, 13.802], [4.106, 6.355, 21.79], [0.693, 4.087, 18.905], [7.072, 5.389, 17.692], [8.501, 5.575, 14.064], [8.742, 3.712, 14.389], [8.147, 4.798, 21.944], [5.723, 10.097, 20.022], [1.578, 7.174, 21.06], [1.684, 0.302, 16.819], [6.769, 3.75, 16.624], [10.195, 1.19, 15.027], [6.4, 2.402, 13.187], [10.563, 8.958, 19.54], [1.1, 3.149, 11.047], [8.716, 4.594, 18.045], [9.684, 3.048, 18.647], [6.38, 4.923, 19.261], [9.434, 4.578, 11.797], [1.081, 9.152, 14.451], [2.692, 9.562, 20.381], [3.256, 7.782, 20.703], [6.953, 0.237, 17.579], [2.9, 1.345, 16.259], [7.677, 7.04, 18.02], [0.702, 3.731, 13.525], [10.664, 4.82, 15.944], [3.079, 0.749, 14.478], [10.62, 6.758, 17.868], [9.485, 7.794, 18.563], [6.301, 2.808, 15.08], [1.809, 2.734, 15.73], [6.753, 2.051, 22.202], [5.569, 6.341, 14.794], [9.846, 6.546, 13.663]]}, "notes_on_the_results": {"note": "This is one small cell. Its step scatters from cell to cell by 0.6 to 1.2 V, depending on the layer, so only the mean of many is a prediction. A state's shares are as the DFT code divides it among the atoms, and another division would give other shares. In 25 of the 108 cells in the mean, cutting 3 bonds or fewer would part the two films. The other 83 have a mean shift of −0.36 ± 0.10 V."}, "run_times": ["melt and quench of 2 cells with the learned potential PET-MAD, 64 runs (192 atoms): 2,823 to 6,207 s each on 4 vCPUs (AMD EPYC, Intel Xeon).", "r²SCAN relaxation, 128 runs (192 atoms): 179 to 1,510 s each on 16 vCPUs (AMD EPYC, Intel Xeon).", "HSE06 single point, 4 runs (192 atoms): 663 to 1,367 s each on 16 vCPUs (AMD EPYC, Intel Xeon)."]}